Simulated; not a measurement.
{"formula": "MgRuNbO6", "space_group": "P4_2nm", "property": "magnetocrystalline anisotropy and orbital moments", "method": {"name": "r²SCAN with spin–orbit coupling, in the projected form, by second variation, without the spins' canting", "program": "dft", "known_error": "On insulators with first-row d³ or high-spin d⁵ ions in our tests, it missed the measured anisotropy by up to 0.35 meV per magnetic atom. On eight of those in the DFT code, second variation missed by up to 0.13 meV, which was half of that crystal's measured value, and gave the wrong sign for one with a tiny anisotropy. r²SCAN has no unique form for spins that can tilt. On 60 random magnets with small cells, in the DFT code but with older PAW data and coarser k-meshes, the spin–orbit part in its multicollinear form, which we trust less, differed from the projected form's by a median of 21%, and had the other sign for 6."}, "notes": ["With 4d and 5d ions we have set three insulators against measurements, whose sizes are uncertain by a factor of two or three. For SrRu₂O₆ and NaOsO₃ r²SCAN gave the measured easy axis, but a smaller size, by up to about five times, or fifteen with canting left out. For (NH₄)₂ReF₆, with rubidium standing in for its ammonium, it gave about twice the size that a powder's susceptibility suggests, and the other sign.", "The anisotropy is for 0 K, and includes the dipolar energy. We haven't tested the orbital moments against measurements.", "An element's sites are numbered as they come in the structure.", "The remaining notes are on the crystal's structure and ground state.", "r²SCAN can choose the wrong magnetic order, or give one to a crystal that really has none."], "caution": "The crystal's structure or ground state is in some doubt; see the notes after the results.", "structure": {"cell": {"a": 4.684, "c": 9.078}, "sites": [["Mg", "2a", 0, 0, 0], ["Ru", "2a", 0, 0, 0.3308], ["Nb", "2a", 0, 0, 0.6688], ["O", "4c", 0.1883, 0.1883, 0.4953], ["O", "4c", 0.1985, 0.1985, 0.1753], ["O", "4c", 0.2051, 0.2051, 0.823]], "relaxed_in": "r²SCAN", "starting_structure": "a calculated one from the Alexandria database"}, "values": {"anisotropy_constant_MJ_per_m3": -0.83, "anisotropy_energy_meV_per_magnetic_atom": -0.52, "easy_plane_at_right_angles_to": "c", "direction_is_clear_of_the_known_error": true, "orbital_moments_μB": {"spins along c": {"Ru": -0.012, "O1": 0.002, "O2": 0.001, "O3": 0.006}, "spins along a": {"Ru": -0.018, "O1": 0.005, "O2": 0.004, "O3": 0.001}}}, "ground_state": {"method": "r²SCAN", "program": "dft", "energy_above_hull_meV_per_atom": 44, "magnetic_order": "antiferromagnetic"}, "notes_on_the_results": {"notes": ["In the calculated order, spins are opposed in all of the Ru–Ru pairs at 4.68 Å and in half at 5.62 Å. The real crystal's pattern can be another.", "Spin–orbit coupling is added to the collinear state by second variation. In r²SCAN the spin moments within atomic spheres are Ru ±1.52, O1 ±0.12, O2 ±0.11, O3 ±0.06 μB. Without spin–orbit coupling, and on a rough k-mesh, the gap is about 1.2 eV.", "The spins lie in the plane at right angles to c. Along c they cost 0.52 meV per magnetic atom more, so K = −0.83 MJ/m³.", "In meV per magnetic atom, the energy along a less that along c is made of −0.53 from spin–orbit coupling in second variation and +0.01 from the dipolar fields between the atoms (without a sample's shape). Half the change in each element's spin–orbit energy is Mg +0.00, Ru −0.46, Nb −0.01, O −0.05. That splits what two elements cause together equally between them, and would add up to the first part if second order were exact.", "Orbital moments are means over a site's atoms, projected on orthogonalised (Löwdin) atomic orbitals, in second variation, and positive where parallel to the atom's spin.", "The dipolar part is summed over the spin density of the run without spin–orbit coupling. It leaves out each atom's field on itself, taking an atom to be all the points that lie nearest to it.", "In its projected form, r²SCAN sees the spin density only along the direction that is being tested, so a tilt of the spins away from that direction has no exchange field. Symmetry lets the spins cant when they lie along some of these directions. The projected form leaves out the energy of that canting, which can exceed the whole anisotropy, and reverse its sign. Second variation in the multicollinear form, which includes canting but can also give an ion a false anisotropy, above all one of spin ½, would make the whole energy along a less that along c −0.58 meV per magnetic atom, in place of −0.52.", "The finest k-mesh has 256 points, with a smearing of 0.05 eV. The directions are compared by their free energies at that smearing. The PAW data and the cutoff, of 594 eV, are the defaults of the DFT code.", "The remaining notes are on the crystal's structure and ground state.", "Without a U, the gap in r²SCAN of a compound with moments on an open d shell can be several times too narrow.", "The ground state leaves out spin–orbit coupling, which is strong on Ru, and can change or remove the moments, and with them the order and any gap."]}, "run_times": {"this_property": ["r²SCAN single point (36 atoms, 32 k-points, spin-polarised): 10 s on 8 vCPUs (Intel Xeon).", "NumPy and SciPy, dipolar sum over the spin density: 12 s on 8 vCPUs (Intel Xeon).", "r²SCAN single point with force-theorem magnetic anisotropy, continued from the converged state, 3 runs (36 atoms, 32 k-points, spin-polarised): from 38 s to 2.5 min (256-point k-mesh for the non-self-consistent bands) on 8 vCPUs (Intel Xeon), summing to 5.0 min.", "Together these used 43 vCPU-minutes."]}}